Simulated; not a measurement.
{"case": "Ga in place of Si at the interface of Ti₃SiC₂(0001) on 4H-SiC(0001)", "method": "The results below are calculated by density functional theory, and not measured. Each follows the name of its functional. The learned potential PET-MAD relaxed 71 starting structures. From its lowest and displacements of the best, r²SCAN in our DFT code (PAW, 500 eV, Gaussian smearing of 0.1 eV) relaxed 14 to 0.02 eV/Å on a shifted 4×4 k-mesh, and gave the listed sites' values on 8×8. The slab has a dipole correction. Its two ends are held, at the distance that PET-MAD's relaxation or else the clean cell gave, unless r²SCAN's stress across it was over 0.3 GPa and so reset that. HSE06, also in our DFT code, ran on the whole cell at r²SCAN's structures. Its value is its difference from r²SCAN on 5×5, added to r²SCAN's. Taking that on 4×4 instead moves the energies and shifts that are given by up to 0.02 eV. For 4 of HSE06's sites our DFT code warned that a state with a gap or unpaired electrons might lie lower, which wasn't pursued. Band edges are the bulk crystal's in the same functional, placed in the cell by the potential at its atoms. For the lower density, only each region's lowest site, and any undistorted rival of a distorted one, were relaxed again by r²SCAN in a wider cell, with spin where they had it and values on 3×3. The meshes leave a change of under about 0.03 eV between the densities unresolved. A site has spin only where a moment is given. Nothing has spin–orbit coupling.", "check_against_measurements": "Too few measurements were found to check this method on compounds: r²SCAN missed 5 measured shifts of the barrier, all but one by hydrogen at an unknown density, by 0.06 eV (root mean square), against 0.14 eV for guessing no change. At contacts on Si and Ge the same method failed its checks of both segregation energies and shifts. No measurement tested a segregation or partition energy at a contact on a compound, which site is lowest, the barriers themselves, or any value in HSE06 or at the lower density.", "numerical_checks": "In 24 cases at contacts, r²SCAN single points in VASP came within 0.08 eV of our DFT code's for one segregation energy each and any shift, and a finer k-mesh moved those by up to 0.04 eV. A longer search found no lower site for that energy but for a form of Se in Si that only a dense sheet can take. A slab thinner by a fifth moved four dopants' energies at one contact by up to 0.07 eV from the semiconductor's interior and 0.13 eV from the metal's.", "limits": "This is one ordered interface at 0 K, with one dopant atom in each cell. It has no steps, dislocations, vacancies, clusters or second phases, which can dominate a real sample, and nothing tests whether so much of the dopant would dissolve.", "interface": "Calculated figures here are r²SCAN's, unless another method is named. Ti₃SiC₂ (MAX phase, space group P6_3/mmc, with a = 3.07 and c = 17.68 Å before straining) is laid with its (0001) face on 4H-SiC(0001), and its [1 0 −1 0] direction along the semiconductor's [1 0 −1 0]. The semiconductor has r²SCAN's own lattice, and the contact is strained to fit it, by +0.3% both along that direction and across it. This orientation was picked because it fits a small cell, and needn't be the one in which a real film grows. The 4H-SiC ends in a plane of 4 Si. The next plane has 4 Ti, and the one over it 4 C. The bonds from the semiconductor to the contact, up to 1.2 times the sum of the covalent radii, are 12 Si–Ti of 2.72 Å and 4 C–Ti of 2.70 Å. The contact's interior is taken around its first Si plane, and so has only the Ti sites next to Si. The slab has 23 Å of the semiconductor under 16 Å of the contact. The contact's far face is held on the strained crystal's sites, and is covered by 4 hydrogen atoms, since it turned magnetic when bare. Hydrogen closes every bond of the semiconductor's far face. A thick or doped crystal would screen the semiconductor's polarisation, but this slab doesn't, so an electron's energy falls by 0.024 eV for each Å of depth. The learned potential PET-MAD searched over where the contact begins and how the two lie, and r²SCAN relaxed 3 of its lowest structures. The lowest of those was taken, with chemical potentials in the middle of their range. Short anneals with that potential then found no lower arrangement of the same atoms. The search may have missed a lower structure, and kept only abrupt ones, so any mixing or further reaction of the two crystals is left out. The structure wasn't compared with a measured one.", "definitions": "The segregation energy is that of the cell with Ga on the lowest site found at the interface, less that with it on the lowest found in one side's interior, both in place of Si. It is negative where the dopant prefers the interface, which reaches from about 3.8 Å under the boundary to 4.1 Å over it. The boundary is the height at which 4H-SiC, below, meets Ti₃SiC₂. The energies in sites count from that lowest site at the interface. Every cell is neutral and has one dopant, so in an interior too the dopants form a sheet. Its carriers can pass to the other side, 1 to 2 nm away, so that reference isn't a bulk crystal's at a set Fermi level. The shift is the doped cell's barrier for electrons less the clean cell's, from the electrostatic potential at the deep atoms of each side, so that it includes any band bending in the first 1 to 2 nm. The barrier for holes changes by as much the other way. A barrier lies between the Fermi level and a band edge of bulk 4H-SiC, and is negative where the Fermi level is in that band. It wasn't tried in place of C or Ti or as an interstitial, where it may lie lower.", "warnings": ["Inside 4H-SiC the dopant trades some charge with Ti₃SiC₂, which lowers that reference by an amount that depends on its depth and density.", "Some of these results are doubtful; see the notes after them."], "dopant_density_in_1e14_per_cm2": 3.05, "segregation_energy_eV": {"from the interior of 4H-SiC": {"r2SCAN": -1.07, "HSE06": -1.3}, "from the interior of Ti₃SiC₂": {"r2SCAN": 1.24, "HSE06": 1.34}}, "electron_barrier_shift_eV": {"r2SCAN": 0.3, "HSE06": 0.38}, "lowest_site_at_the_interface": {"relaxed_in": "r2SCAN", "place": "the first atomic layer of 4H-SiC", "sort": "in place of Si", "height_over_the_boundary_A": -1.0, "neighbours": "3 C at 1.95 Å and 3 Ti at 2.69 Å", "replaces_atom": 48}, "partition_energy_eV": {"inside Ti₃SiC₂ less inside 4H-SiC": {"r2SCAN": -2.32, "HSE06": -2.64}}, "barriers_eV": {"r2SCAN": {"clean": {"for electrons": 1.03, "for holes": 1.57}, "doped": {"for electrons": 1.33, "for holes": 1.27}}, "HSE06": {"clean": {"for electrons": 1.17, "for holes": 1.96}, "doped": {"for electrons": 1.55, "for holes": 1.58}}}, "at_a_lower_density_in_r2SCAN": {"dopant_density_in_1e14_per_cm2": 0.76, "segregation_energy_eV": {"from the interior of 4H-SiC": -0.46, "from the interior of Ti₃SiC₂": 1.02}, "electron_barrier_shift_eV": 0.11, "neighbours_at_the_interface": "3 C at 1.99 Å and 3 Ti at 2.70 Å"}, "sites": [{"relaxed_in": "r2SCAN", "place": "the interior of 4H-SiC", "sort": "in place of Si", "height_over_the_boundary_A": -13.6, "neighbours": "4 C at 1.98 to 1.99 Å", "replaces_atom": 38, "counts_as_the_interface": false, "energy_eV": {"r2SCAN": 1.18}, "raises_the_upper_ends_levels_against_the_lowers_by_eV": {"r2SCAN": -1.86}}, {"relaxed_in": "r2SCAN", "place": "the interior of 4H-SiC", "sort": "in place of Si", "height_over_the_boundary_A": -11.1, "neighbours": "4 C at 1.98 to 2.00 Å", "replaces_atom": 40, "counts_as_the_interface": false, "energy_eV": {"r2SCAN": 1.07, "HSE06": 1.3}, "raises_the_upper_ends_levels_against_the_lowers_by_eV": {"r2SCAN": -1.8}}, {"relaxed_in": "r2SCAN", "place": "the fifth atomic layer of 4H-SiC", "sort": "in place of Si", "height_over_the_boundary_A": -6.1, "neighbours": "4 C at 1.95 to 2.04 Å", "replaces_atom": 44, "counts_as_the_interface": false, "energy_eV": {"r2SCAN": 0.74}, "raises_the_upper_ends_levels_against_the_lowers_by_eV": {"r2SCAN": -1.61}}, {"relaxed_in": "r2SCAN", "place": "the third atomic layer of 4H-SiC", "sort": "in place of Si", "height_over_the_boundary_A": -3.5, "neighbours": "4 C at 1.95 to 2.10 Å", "replaces_atom": 46, "counts_as_the_interface": true, "energy_eV": {"r2SCAN": 0.28, "HSE06": 0.31}, "electron_barrier_shift_eV": {"r2SCAN": 1.0, "HSE06": 1.15}}, {"relaxed_in": "r2SCAN", "place": "the first atomic layer of 4H-SiC", "sort": "in place of Si", "height_over_the_boundary_A": -1.0, "neighbours": "3 C at 1.95 Å and 3 Ti at 2.69 Å", "replaces_atom": 48, "counts_as_the_interface": true, "energy_eV": {"r2SCAN": 0.0, "HSE06": 0.0}, "electron_barrier_shift_eV": {"r2SCAN": 0.3, "HSE06": 0.38}}, {"relaxed_in": "r2SCAN", "place": "the interior of Ti₃SiC₂", "sort": "in place of Si", "height_over_the_boundary_A": 7.8, "neighbours": "6 Ti at 2.73 to 2.75 Å", "replaces_atom": 106, "counts_as_the_interface": false, "energy_eV": {"r2SCAN": -1.24, "HSE06": -1.34}}], "change_in_an_electrons_potential_energy": {"about": "In r²SCAN, with the dopant on that lowest site: the median over the other atoms in slices of 4 Å, against the deep atoms of 4H-SiC.", "height_over_the_boundary_A": [-24, -22, -18, -14, -10, -6, -2, 2, 6, 10, 13, 17], "eV": [0.0, 0.0, 0.0, 0.0, 0.0, 0.0, 0.07, -0.28, -0.28, -0.29, -0.3, -0.3]}, "structures": {"about": "Cartesian positions in Å, both relaxed in r²SCAN. The doped one has the lowest site at the interface, and began from PET-MAD's relaxed structure. Atoms count from 1.", "cell": [[6.1552, 0.0, 0.0], [-3.0776, 5.3306, 0.0], [0.0, 0.0, 56.535]], "boundary_z": 31.9, "held_atoms": [1, 2, 9, 10, 17, 18, 25, 26, 33, 34, 35, 36, 109, 110, 116, 117, 123, 124, 130, 131, 133, 134, 135, 136], "clean": ["C -0.002 3.566 7.616", "Si 1.537 4.454 8.207", "C 1.536 4.454 10.091", "Si -0.002 0.012 10.726", "C -0.003 0.012 12.617", "Si 1.536 4.454 13.245", "C 1.536 4.454 15.129", "Si -0.003 3.566 15.763", "C 1.537 0.900 7.616", "Si 3.075 1.789 8.207", "C 3.075 1.789 10.091", "Si -1.541 2.677 10.726", "C -1.541 2.677 12.617", "Si 3.075 1.789 13.245", "C 3.075 1.789 15.129", "Si 1.536 0.900 15.763", "C 3.075 3.566 7.616", "Si -1.541 4.454 8.207", "C -1.541 4.454 10.091", "Si 3.075 0.012 10.726", "C 3.075 0.012 12.617", "Si -1.541 4.454 13.245", "C -1.541 4.454 15.129", "Si 3.075 3.565 15.763", "C 4.614 0.900 7.616", "Si -0.002 1.789 8.207", "C -0.002 1.789 10.091", "Si 1.536 2.677 10.726", "C 1.536 2.677 12.617", "Si -0.003 1.789 13.245", "C -0.003 1.789 15.129", "Si 4.614 0.900 15.763", "H -0.002 3.566 6.517", "H 1.537 0.900 6.517", "H 3.075 3.566 6.517", "H 4.614 0.900 6.517", "C -0.003 3.565 17.654", "Si 1.536 4.454 18.282", "C 1.536 4.454 20.166", "Si -0.003 0.011 20.800", "C -0.002 0.011 22.691", "Si 1.537 4.453 23.319", "C 1.537 4.453 25.203", "Si -0.002 3.565 25.838", "C -0.001 3.564 27.730", "Si 1.538 4.453 28.356", "C 1.538 4.452 30.233", "Si 0.000 0.010 30.877", "C 1.536 0.900 17.654", "Si 3.075 1.788 18.282", "C 3.075 1.788 20.166", "Si -1.541 2.677 20.800", "C -1.541 2.676 22.691", "Si 3.075 1.788 23.319", "C 3.076 1.788 25.203", "Si 1.537 0.899 25.838", "C 1.538 0.899 27.730", "Si 3.077 1.787 28.355", "C 3.077 1.787 30.232", "Si -1.539 2.675 30.877", "C 3.075 3.565 17.654", "Si -1.542 4.454 18.281", "C -1.541 4.454 20.166", "Si 3.075 0.011 20.800", "C 3.075 0.011 22.691", "Si -1.541 4.453 23.319", "C -1.541 4.453 25.203", "Si 3.076 3.565 25.838", "C 3.076 3.564 27.730", "Si -1.540 4.453 28.356", "C -1.539 4.452 30.233", "Si 3.077 0.010 30.877", "C 4.614 0.900 17.654", "Si -0.003 1.788 18.282", "C -0.003 1.788 20.166", "Si 1.536 2.677 20.801", "C 1.536 2.676 22.691", "Si -0.002 1.788 23.319", "C -0.002 1.788 25.203", "Si 4.615 0.899 25.838", "C 4.615 0.899 27.730", "Si -0.001 1.787 28.355", "C 0.000 1.787 30.232", "Si 1.538 2.675 30.877", "Ti 0.002 0.009 35.308", "Ti 3.081 3.563 37.697", "Ti -1.539 4.452 32.931", "C -1.536 4.451 36.610", "C 3.080 3.563 34.055", "Ti -1.537 2.675 35.308", "Ti 4.619 0.898 37.697", "Ti 0.000 1.787 32.931", "C 0.003 1.786 36.610", "C 4.619 0.898 34.055", "Ti 3.080 0.009 35.308", "Ti 0.003 3.563 37.697", "Ti 1.539 4.452 32.931", "C 1.542 4.451 36.610", "C 0.002 3.563 34.055", "Ti 1.541 2.675 35.308", "Ti 1.542 0.898 37.697", "Ti 3.078 1.787 32.931", "C 3.080 1.786 36.610", "C 1.541 0.898 34.055", "Ti 3.086 3.561 41.746", "Si 0.005 0.009 39.733", "C -1.529 4.449 42.856", "Ti 0.011 0.006 44.130", "Ti -1.525 4.447 46.520", "Si 0.014 0.005 48.549", "C 3.089 3.560 45.419", "Ti 4.625 0.896 41.746", "Si -1.534 2.674 39.733", "C 0.010 1.784 42.856", "Ti -1.528 2.672 44.130", "Ti 0.014 1.782 46.520", "Si -1.525 2.670 48.549", "C 4.628 0.894 45.419", "Ti 0.008 3.561 41.746", "Si 3.082 0.009 39.733", "C 1.548 4.449 42.856", "Ti 3.088 0.006 44.130", "Ti 1.553 4.447 46.520", "Si 3.092 0.005 48.549", "C 0.011 3.560 45.419", "Ti 1.547 0.896 41.746", "Si 1.544 2.674 39.733", "C 3.087 1.784 42.856", "Ti 1.550 2.672 44.130", "Ti 3.092 1.782 46.520", "Si 1.553 2.670 48.549", "C 1.550 0.894 45.419", "H 0.014 0.005 50.035", "H -1.525 2.670 50.035", "H 3.092 0.005 50.035", "H 1.552 2.670 50.035"], "doped": ["C -0.002 3.566 7.655", "Si 1.537 4.454 8.246", "C 1.538 4.454 10.130", "Si -0.001 0.012 10.766", "C 0.000 0.011 12.656", "Si 1.539 4.454 13.284", "C 1.540 4.453 15.169", "Si 0.002 3.565 15.803", "C 1.537 0.900 7.655", "Si 3.075 1.789 8.246", "C 3.077 1.789 10.130", "Si -1.540 2.677 10.765", "C -1.539 2.677 12.656", "Si 3.078 1.788 13.284", "C 3.079 1.788 15.169", "Si 1.540 0.899 15.803", "C 3.075 3.566 7.655", "Si -1.541 4.454 8.246", "C -1.540 4.454 10.130", "Si 3.077 0.012 10.765", "C 3.078 0.011 12.656", "Si -1.538 4.453 13.284", "C -1.537 4.453 15.169", "Si 3.079 3.565 15.803", "C 4.614 0.900 7.655", "Si -0.002 1.789 8.246", "C -0.001 1.789 10.130", "Si 1.538 2.677 10.766", "C 1.539 2.677 12.657", "Si 0.000 1.788 13.284", "C 0.001 1.788 15.169", "Si 4.618 0.899 15.803", "H -0.002 3.566 6.555", "H 1.537 0.900 6.555", "H 3.075 3.566 6.555", "H 4.614 0.900 6.555", "C 0.003 3.564 17.694", "Si 1.541 4.453 18.322", "C 1.542 4.452 20.207", "Si 0.004 0.010 20.840", "C 0.004 0.010 22.730", "Si 1.544 4.452 23.359", "C 1.545 4.452 25.244", "Si 0.005 3.563 25.875", "C 0.006 3.563 27.756", "Si 1.541 4.449 28.400", "C 1.490 4.418 30.265", "Ga 0.007 0.008 30.918", "C 1.541 0.899 17.694", "Si 3.080 1.787 18.322", "C 3.081 1.787 20.207", "Si -1.535 2.676 20.841", "C -1.534 2.675 22.733", "Si 3.082 1.787 23.361", "C 3.083 1.786 25.247", "Si 1.544 0.897 25.881", "C 1.545 0.897 27.777", "Si 3.084 1.786 28.391", "C 3.085 1.785 30.286", "Si -1.517 2.682 30.869", "C 3.080 3.564 17.694", "Si -1.536 4.453 18.322", "C -1.535 4.452 20.207", "Si 3.081 0.010 20.841", "C 3.082 0.010 22.733", "Si -1.535 4.453 23.359", "C -1.535 4.452 25.244", "Si 3.083 3.563 25.881", "C 3.084 3.563 27.777", "Si -1.529 4.449 28.400", "C -1.476 4.418 30.265", "Si 3.085 -0.009 30.869", "C 4.619 0.899 17.694", "Si 0.003 1.788 18.322", "C 0.004 1.787 20.207", "Si 1.543 2.676 20.841", "C 1.543 2.675 22.733", "Si 0.005 1.786 23.359", "C 0.005 1.785 25.244", "Si 4.622 0.897 25.881", "C 4.623 0.897 27.777", "Si 0.006 1.790 28.400", "C 0.007 1.849 30.265", "Si 1.531 2.682 30.869", "Ti 0.008 0.007 35.307", "Ti 3.087 3.561 37.691", "Ti -1.526 4.447 32.929", "C -1.530 4.450 36.601", "C 3.086 3.560 34.038", "Ti -1.533 2.671 35.311", "Ti 4.626 0.895 37.692", "Ti 0.006 1.793 32.929", "C 0.009 1.784 36.601", "C 4.623 0.897 34.038", "Ti 3.086 0.011 35.311", "Ti 0.010 3.560 37.691", "Ti 1.538 4.447 32.929", "C 1.548 4.450 36.601", "C 0.008 3.561 34.040", "Ti 1.549 2.671 35.311", "Ti 1.548 0.895 37.691", "Ti 3.084 1.785 32.921", "C 3.087 1.784 36.600", "C 1.548 0.897 34.038", "Ti 3.089 3.560 41.747", "Si 0.010 0.007 39.730", "C -1.527 4.448 42.857", "Ti 0.012 0.006 44.129", "Ti -1.525 4.447 46.520", "Si 0.014 0.005 48.549", "C 3.090 3.559 45.420", "Ti 4.628 0.895 41.746", "Si -1.533 2.674 39.730", "C 0.012 1.783 42.856", "Ti -1.526 2.671 44.129", "Ti 0.014 1.782 46.520", "Si -1.525 2.670 48.549", "C 4.629 0.894 45.420", "Ti 0.011 3.560 41.746", "Si 3.084 0.010 39.730", "C 1.550 4.448 42.856", "Ti 3.090 0.006 44.129", "Ti 1.553 4.447 46.520", "Si 3.092 0.005 48.549", "C 0.013 3.560 45.421", "Ti 1.550 0.895 41.747", "Si 1.550 2.672 39.729", "C 3.089 1.783 42.857", "Ti 1.551 2.671 44.129", "Ti 3.092 1.782 46.520", "Si 1.553 2.670 48.549", "C 1.551 0.894 45.421", "H 0.014 0.005 50.035", "H -1.525 2.670 50.035", "H 3.092 0.005 50.035", "H 1.552 2.670 50.035"]}, "notes_on_the_results": {"warnings": ["The clean cell has a built-in field, so its band edges are followed to the boundary, and in r²SCAN its barriers change by 0.02 eV for each Å by which that is placed differently.", "In r²SCAN a site about halfway to the interior of 4H-SiC differs from the like site there by −0.33 eV, so that reference depends on its depth or its neighbours.", "In r²SCAN the segregation energy from 4H-SiC changes by +0.61 eV at the lower density, so the main value isn't a lone dopant's.", "In r²SCAN Ga lies lower inside Ti₃SiC₂ than on any site that was found at the interface.", "In r²SCAN the segregation energy from Ti₃SiC₂ changes by −0.22 eV at the lower density, so the main value isn't a lone dopant's."]}, "run_times": ["r²SCAN relaxation in our DFT code, 18 runs (136 atoms): 79 to 285 s each on 16 vCPUs (AMD EPYC).", "search of the dopant's sites with the learned potential PET-MAD (136 atoms): 224 s on 16 vCPUs (AMD EPYC).", "r²SCAN single point in our DFT code, 21 runs (136 atoms): 86 to 417 s each on 16 vCPUs (AMD EPYC).", "HSE06 single point in our DFT code, 10 runs (136 atoms): 177 to 399 s each on 32 vCPUs (AMD EPYC).", "r²SCAN relaxation in our DFT code, 4 runs (544 atoms): 137 to 801 s each on 32 vCPUs (AMD EPYC).", "r²SCAN single point in our DFT code, 4 runs (544 atoms): 354 to 796 s each on 32 vCPUs (AMD EPYC).", "r²SCAN band edges of a bulk crystal in our DFT code, 2 runs (8 atoms): 7 s each on 16 vCPUs (AMD EPYC).", "HSE06 band edges of a bulk crystal in our DFT code (8 atoms): 13 s on 16 vCPUs (AMD EPYC)."]}